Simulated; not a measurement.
{"series": "The ions of TiMeClₙ, in the gas", "what_changes": "the number of Cl ligands, n", "about": "These values are gathered from the members' own records, and the series may have further members that aren't given here. A pair of members is compared in the methods that have both. The methods disagree on it if two put it in opposite orders, each by more than any stated margin, and it's otherwise too close to tell if one is within that margin. Signs are counted likewise. A percentage is null where the mean size is within the margin. Agreement between methods doesn't show that they're right.", "quantities": [{"quantity": "the vertical ionisation energy, in eV", "methods_and_checks": ["Single points in PySCF, in a triple-zeta basis with diffuse functions (quadruple zeta for CCSD(T)), on ωB97X-D3(BJ) structures, with a shared spin–orbit shift and, unless the value is vertical, zero-point energy. A member may never have been made. The check that follows covers only the members that are marked as within it. On 24 measured vertical ionisation energies of transition metals' compounds (d⁰ and d¹⁰ halides and oxides, metallocenes and two carbonyls), ωB97M-V is off by a mean of 0.22 eV (2.3%), which passes the limit of 5% that was set beforehand, as do its trends."], "members": [{"member": "TiMe", "ωB97M-V": 6.29, "PBE0-D3(BJ)": 6.48, "r²SCAN-D4": 6.63, "B2GP-PLYP-D3(BJ)": 6.33, "CCSD(T)": 6.4}, {"member": "TiMeCl", "ωB97M-V": 7.6, "PBE0-D3(BJ)": 7.58, "r²SCAN-D4": 7.53, "B2GP-PLYP-D3(BJ)": 7.63, "CCSD(T)": 7.64}, {"member": "TiMeCl2", "ωB97M-V": 8.79, "PBE0-D3(BJ)": 8.63, "r²SCAN-D4": 8.34, "B2GP-PLYP-D3(BJ)": 8.53, "CCSD(T)": 8.6}, {"member": "TiMeCl3", "ωB97M-V": 10.9, "PBE0-D3(BJ)": 10.69, "r²SCAN-D4": 10.49, "B2GP-PLYP-D3(BJ)": 10.64, "CCSD(T)": 10.77}], "agreement": {"margin": 0.05, "all methods": {"on_each_member's_sign": {"agree": 4, "disagree": 0}, "on_each_pair's_order": {"agree": 6, "disagree": 0}}, "PBE0-D3(BJ) against ωB97M-V": {"on_each_member's_sign": {"agree": 4, "disagree": 0}, "on_each_pair's_order": {"agree": 6, "disagree": 0}, "mean_difference": -0.05, "mean_absolute_difference_as_percent_of_the_mean_size": 1.7, "mean_absolute_difference_in_changes_between_members_as_percent_of_their_mean_size": 8.9}, "r²SCAN-D4 against ωB97M-V": {"on_each_member's_sign": {"agree": 4, "disagree": 0}, "on_each_pair's_order": {"agree": 6, "disagree": 0}, "mean_difference": -0.147, "mean_absolute_difference_as_percent_of_the_mean_size": 3.8, "mean_absolute_difference_in_changes_between_members_as_percent_of_their_mean_size": 18.0}, "B2GP-PLYP-D3(BJ) against ωB97M-V": {"on_each_member's_sign": {"agree": 4, "disagree": 0}, "on_each_pair's_order": {"agree": 6, "disagree": 0}, "mean_difference": -0.112, "mean_absolute_difference_as_percent_of_the_mean_size": 1.8, "mean_absolute_difference_in_changes_between_members_as_percent_of_their_mean_size": 7.9}, "CCSD(T) against ωB97M-V": {"on_each_member's_sign": {"agree": 4, "disagree": 0}, "on_each_pair's_order": {"agree": 6, "disagree": 0}, "mean_difference": -0.0425, "mean_absolute_difference_as_percent_of_the_mean_size": 1.4, "mean_absolute_difference_in_changes_between_members_as_percent_of_their_mean_size": 7.1}}}, {"quantity": "the adiabatic ionisation energy, in eV", "methods_and_checks": ["Single points in PySCF, in a triple-zeta basis with diffuse functions (quadruple zeta for CCSD(T)), on ωB97X-D3(BJ) structures, with a shared spin–orbit shift and, unless the value is vertical, zero-point energy. A member may never have been made. Each ion has the lowest form that any start reached. Other isomers weren't searched for, and may lie lower. The check that follows covers only the members that are marked as within it. On 23 measured adiabatic ionisation energies of transition metals' compounds (small oxides, carbonyls, Cp compounds and three monofluorides), ωB97M-V is off by a mean of 0.22 eV (2.9%), which passes the limit of 5% that was set beforehand, as do its trends."], "members": [{"member": "TiMe", "ωB97M-V": 6.26, "PBE0-D3(BJ)": 6.44, "r²SCAN-D4": 6.59, "B2GP-PLYP-D3(BJ)": 6.31, "CCSD(T)": 6.38}, {"member": "TiMeCl", "ωB97M-V": 7.36, "PBE0-D3(BJ)": 7.32, "r²SCAN-D4": 7.26, "B2GP-PLYP-D3(BJ)": 7.36, "CCSD(T)": 7.35}, {"member": "TiMeCl2", "ωB97M-V": 8.41, "PBE0-D3(BJ)": 8.25, "r²SCAN-D4": 7.99, "B2GP-PLYP-D3(BJ)": 8.15, "CCSD(T)": 8.18}, {"member": "TiMeCl3", "ωB97M-V": 9.96, "PBE0-D3(BJ)": 9.79, "r²SCAN-D4": 9.64, "B2GP-PLYP-D3(BJ)": 9.74, "CCSD(T)": 9.88}], "agreement": {"margin": 0.05, "all methods": {"on_each_member's_sign": {"agree": 4, "disagree": 0}, "on_each_pair's_order": {"agree": 6, "disagree": 0}}, "PBE0-D3(BJ) against ωB97M-V": {"on_each_member's_sign": {"agree": 4, "disagree": 0}, "on_each_pair's_order": {"agree": 6, "disagree": 0}, "mean_difference": -0.0475, "mean_absolute_difference_as_percent_of_the_mean_size": 1.7, "mean_absolute_difference_in_changes_between_members_as_percent_of_their_mean_size": 9.6}, "r²SCAN-D4 against ωB97M-V": {"on_each_member's_sign": {"agree": 4, "disagree": 0}, "on_each_pair's_order": {"agree": 6, "disagree": 0}, "mean_difference": -0.128, "mean_absolute_difference_as_percent_of_the_mean_size": 3.7, "mean_absolute_difference_in_changes_between_members_as_percent_of_their_mean_size": 20.3}, "B2GP-PLYP-D3(BJ) against ωB97M-V": {"on_each_member's_sign": {"agree": 4, "disagree": 0}, "on_each_pair's_order": {"agree": 6, "disagree": 0}, "mean_difference": -0.108, "mean_absolute_difference_as_percent_of_the_mean_size": 1.7, "mean_absolute_difference_in_changes_between_members_as_percent_of_their_mean_size": 9.5}, "CCSD(T) against ωB97M-V": {"on_each_member's_sign": {"agree": 4, "disagree": 0}, "on_each_pair's_order": {"agree": 6, "disagree": 0}, "mean_difference": -0.05, "mean_absolute_difference_as_percent_of_the_mean_size": 1.4, "mean_absolute_difference_in_changes_between_members_as_percent_of_their_mean_size": 9.2}}}, {"quantity": "the adiabatic electron affinity, in eV", "methods_and_checks": ["Single points in PySCF, in a triple-zeta basis with diffuse functions (quadruple zeta for CCSD(T)), on ωB97X-D3(BJ) structures, with a shared spin–orbit shift and, unless the value is vertical, zero-point energy. A member may never have been made. Each ion has the lowest form that any start reached. Other isomers weren't searched for, and may lie lower. The check that follows covers only the members that are marked as within it. On 36 measured adiabatic electron affinities of transition metals' compounds (mostly oxides and carbonyls, with only two halides), ωB97M-V is off by a mean of 0.20 eV (9.8%), which passes the limit of 12% that was set beforehand, as do its trends."], "members": [{"member": "TiMe", "ωB97M-V": 0.74, "PBE0-D3(BJ)": 0.59, "r²SCAN-D4": 0.54, "B2GP-PLYP-D3(BJ)": 0.7, "CCSD(T)": 0.9}, {"member": "TiMeCl", "note": "The methods disagree on the spin of TiMeCl⁻: the quartet is lower in PBE0-D3(BJ) and r²SCAN-D4, by up to 0.11 eV. The relaxed TiMeCl⁻ is taken as the doublet in every method. In the reference determinant of CCSD(T), TiMeCl⁻ is a mixture of spins (⟨S²⟩ is 1.09, against 0.75 for a pure doublet), which makes CCSD(T) and B2GP-PLYP-D3(BJ) less sure.", "ωB97M-V": 0.97, "PBE0-D3(BJ)": 0.78, "r²SCAN-D4": 0.77, "B2GP-PLYP-D3(BJ)": 0.75, "CCSD(T)": 1.01}, {"member": "TiMeCl2", "ωB97M-V": 1.61, "PBE0-D3(BJ)": 1.51, "r²SCAN-D4": 1.38, "B2GP-PLYP-D3(BJ)": 1.47, "CCSD(T)": 1.45}, {"member": "TiMeCl3", "ωB97M-V": 2.46, "PBE0-D3(BJ)": 2.25, "r²SCAN-D4": 1.91, "B2GP-PLYP-D3(BJ)": 2.12, "CCSD(T)": 2.17}], "agreement": {"margin": 0.05, "all methods": {"on_each_member's_sign": {"agree": 4, "disagree": 0}, "on_each_pair's_order": {"agree": 5, "disagree": 0, "too_close_to_tell": 1}}, "PBE0-D3(BJ) against ωB97M-V": {"on_each_member's_sign": {"agree": 4, "disagree": 0}, "on_each_pair's_order": {"agree": 6, "disagree": 0}, "mean_difference": -0.163, "mean_absolute_difference_as_percent_of_the_mean_size": 11.2, "mean_absolute_difference_in_changes_between_members_as_percent_of_their_mean_size": 6.4}, "r²SCAN-D4 against ωB97M-V": {"on_each_member's_sign": {"agree": 4, "disagree": 0}, "on_each_pair's_order": {"agree": 6, "disagree": 0}, "mean_difference": -0.295, "mean_absolute_difference_as_percent_of_the_mean_size": 20.4, "mean_absolute_difference_in_changes_between_members_as_percent_of_their_mean_size": 18.6}, "B2GP-PLYP-D3(BJ) against ωB97M-V": {"on_each_member's_sign": {"agree": 4, "disagree": 0}, "on_each_pair's_order": {"agree": 5, "disagree": 0, "too_close_to_tell": 1}, "mean_difference": -0.185, "mean_absolute_difference_as_percent_of_the_mean_size": 12.8, "mean_absolute_difference_in_changes_between_members_as_percent_of_their_mean_size": 16.9}, "CCSD(T) against ωB97M-V": {"on_each_member's_sign": {"agree": 4, "disagree": 0}, "on_each_pair's_order": {"agree": 6, "disagree": 0}, "mean_difference": -0.0625, "mean_absolute_difference_as_percent_of_the_mean_size": 11.2, "mean_absolute_difference_in_changes_between_members_as_percent_of_their_mean_size": 26.7}}}, {"quantity": "the peak of the total cross section for ionisation by electrons, in Å²", "methods_and_checks": ["The binary-encounter-Bethe (BEB) model, on PySCF's Hartree–Fock orbitals with its threshold moved to DFT's ionisation energy, or on G₀W₀'s levels from ωB97X-D3(BJ). Both have core potentials beyond Ne. On 1 measured peak cross section of a transition metal's compound, BEB on Hartree–Fock's levels is off by 0.30 Å² (2.0%), but that is too few to judge."], "members": [{"member": "TiMe", "BEB on Hartree–Fock's levels": 8.1, "BEB on G₀W₀'s levels": 9.19}, {"member": "TiMeCl", "BEB on Hartree–Fock's levels": 10.3, "BEB on G₀W₀'s levels": 11.5}, {"member": "TiMeCl2", "BEB on Hartree–Fock's levels": 12.4, "BEB on G₀W₀'s levels": 13.8}, {"member": "TiMeCl3", "BEB on Hartree–Fock's levels": 14.7, "BEB on G₀W₀'s levels": 16.7}], "agreement": {"BEB on G₀W₀'s levels against BEB on Hartree–Fock's levels": {"on_each_member's_sign": {"agree": 4, "disagree": 0}, "on_each_pair's_order": {"agree": 6, "disagree": 0}, "mean_difference": 1.42, "mean_absolute_difference_as_percent_of_the_mean_size": 12.5, "mean_absolute_difference_in_changes_between_members_as_percent_of_their_mean_size": 13.4}}}, {"quantity": "the mean static electronic polarisability, in Å³", "methods_and_checks": ["ωB97M-V without its VV10 term, in PySCF, with all electrons in x2c-TZVPPall and diffuse functions. The polarisability is the electronic part alone, from the dipole in small static fields. The check that follows covers only the members that are marked as within it. On 16 measured polarisabilities (of hydrides, halides, three metallocenes and OsO4), ωB97M-V is off by a mean of 0.31 Å³ (3.6%), which passes the limit of 6% that was set beforehand, as do its trends."], "members": [{"member": "TiMe", "ωB97M-V": 17.0}, {"member": "TiMeCl", "ωB97M-V": 11.3}, {"member": "TiMeCl2", "ωB97M-V": 11.7}, {"member": "TiMeCl3", "ωB97M-V": 13.9}]}]}